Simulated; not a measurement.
{"fragment": "SiBr3Cl", "formula": "SiBr3Cl", "face": "HfSi(210)", "about": "Part of a network of reactions for the thermal atomic layer deposition of HfSi on itself. The slab was cut from the crystal at rev-vdW-DF2's lattice (a = 6.878, b = 3.778, c = 5.234 Å), and is 6.0 Å thick, with its lowest 42% of atoms held and Si outermost. In rev-vdW-DF2 it had the lowest surface energy of 39 endings of 9 low-index faces that aren't polar, each in its smallest cell, at chemical potentials midway between those of the film's equilibria with its two neighbouring solids. In rev-vdW-DF2's tests of this slab with Cl, CO and an adatom, a finer k-mesh than the energies' moved an energy of adsorption by up to 0.004 eV (0.2%), a wider cell (where the site was the same) by 0.009 eV (0.5%), and more held layers by 0.07 eV (4.1%), where the percentages are of those energies' mean size.", "method": "Plane-wave PAW DFT. rev-vdW-DF2 made the structures and vibrations, from starts that learned potentials proposed, and r²SCAN+rVV10, optB88-vdW and RPBE are single points on those structures. optB88-vdW is close kin to rev-vdW-DF2, so their agreement shows little, and RPBE has no dispersion, so it binds large fragments too weakly. A star marks what is adsorbed. Each fragment is alone in its cell on a clean face, where a film that grows is crowded and rough. Energies are electronic, with no zero-point energy unless they say so. The slab is Hf24Si24, with its lowest 20 atoms held, in a cell of 1.07 nm² by 25 Å, with a dipole correction. Its k-mesh is 2×2 shifted for structures and 3×3 for energies, which are extrapolated from a Gaussian smearing of 0.2 eV. Each energy had a search for lower electronic states. rev-vdW-DF2's also tested for a magnet, and the other methods have spin only where it found one. Free molecules and solids were relaxed in rev-vdW-DF2 too, in cells and meshes of their own, and each method has one cutoff for them and the slab. Atoms count as bonded within 1.22 times the sum of their covalent radii plus 0.1 Å, and hollows of different stacking aren't told apart. Wavenumbers are with the slab held still, so by the reduced mass the stretch of a bond to one of its atoms is too low, by up to about half where that atom is much the lighter.", "search": "The learned potential PET-MAD relaxed 112 starts, which were made by bringing the free molecule down onto the face, so a form that lies behind a barrier isn't among them. It then tried 96 changes to the lowest. Another learned potential relaxed 144 more starts. DFT relaxed 5 of the proposed structures.", "known_errors": ["Against 9 binding energies of H, O and small molecules on Ru, Rh and Ir, derived from measurements, the mean absolute error was 0.33 eV (29% of the mean size) in rev-vdW-DF2, 0.49 (43%) in r²SCAN+rVV10, 0.33 (29%) in optB88-vdW and 0.29 (25%) in RPBE. In rev-vdW-DF2, all of them were too strong. RPBE's error is mostly that of NH₃ and two alkanes, which it binds too weakly or not at all. In rev-vdW-DF2, 7 differences between them of over 0.2 eV (0.61 on average) were 25% off, and 100% had the right sign. So rev-vdW-DF2 missed our pass mark (0.2 eV and 25%, with differences under 50% off and 85% right in sign). Trends between faces are barely tested. No measured case had a halogen, a precursor or a large ligand, or was on Mo or a compound.", "A random 75 early fragments were searched again, about three times as hard and from another seed. In rev-vdW-DF2 that found a state over 0.1 eV lower (3% of a mean formation energy) in 6 of them, by at most 0.8 eV. The larger ones among them had had about 50 to 65 starts on PET-MAD, where later ones have 112."], "adsorption_energy_eV": {"reaction": "SiBr3Cl(g) → SiBr3Cl*", "rev-vdW-DF2": -0.88, "r²SCAN+rVV10": -0.87, "optB88-vdW": -0.97, "RPBE": 0.12, "range": "1.09 eV, 154% of their mean size (0.10 eV without RPBE)", "signs": "differ, but only by RPBE's"}, "formation_energy_eV": {"reaction": "HCl(g) + SiH4(g) + 3 HBr(g) → SiBr3Cl* + 4 H2(g)", "rev-vdW-DF2": -3.91, "r²SCAN+rVV10": -4.04, "optB88-vdW": -4.09, "RPBE": -2.53, "range": "1.56 eV, 43% of their mean size (0.18 eV without RPBE)", "signs": "agree"}, "desorption": {"about": "Whole, by detailed balance with an ideal gas, assuming that every collision sticks with no barrier, on 15 sites a nm². It may react sooner. The adsorbate's atoms vibrate harmonically on a rigid slab, with imaginary modes and those under 50 cm⁻¹ raised to that, which understates the entropy of what is loosely bound.", "°C": [200, 300, 400], "rev-vdW-DF2_zero_point_change_on_adsorbing_eV": 0.01, "free_energy_of_adsorption_at_10_Pa_eV": {"rev-vdW-DF2": [0.42, 0.68, 0.93], "r²SCAN+rVV10": [0.43, 0.69, 0.94], "optB88-vdW": [0.33, 0.59, 0.84]}, "log10_rate_constant_per_s": {"rev-vdW-DF2": [8.2, 9.6, 10.6], "r²SCAN+rVV10": [8.2, 9.7, 10.6], "optB88-vdW": [7.2, 8.8, 9.9], "range": [1.0, 0.9, 0.7]}, "unbound_at_this_structure_or_too_weakly_bound_for_a_rate_in": ["RPBE"]}, "in_rev-vdW-DF2": {"bonded": "Br to 1 Hf (×2)", "bonds_to_the_slab_Å": {"Br3–Hf(s)": [2.84], "Br5–Hf(s)": [3.23]}, "own_bonds_Å": {"Cl1–Si2": 2.05, "Si2–Br3": 2.3, "Si2–Br4": 2.21, "Si2–Br5": 2.25}, "bader_charge_e": -0.19, "bader_charges_e": {"Cl1": -0.71, "Si2": 2.4, "Br3": -0.62, "Br4": -0.62, "Br5": -0.64}, "work_function_eV": {"clean": 4.4, "with_it": 4.09}, "d_band_centre_of_the_bonded_atoms_when_clean_eV": 1.42, "largest_move_of_a_slab_atom_Å": 0.06, "wavenumbers_cm-1": "19 21 28 34 43 69 90 98 129 136 144 211 403 454 546", "poses_and_their_eV_above_it_on_the_structures_mesh": [["Br to 1 Hf (×2)", 0.0], ["Br to 1 Hf", 0.08], ["Cl to 1 Hf; Br to 1 Hf", 0.09]], "structure_Å": "Cl1 0.00 0.00 5.38; Si2 0.89 -0.19 3.54; Br3 -0.27 -1.85 2.44; Br4 3.01 -0.77 3.79; Br5 0.66 1.72 2.39; Hf(s) 0.15 -1.76 -0.37; Hf(s) 0.80 1.49 -0.84"}, "run_times": ["a search for a fragment's poses with the learned potential PET-MAD (53 atoms): 631 s on 16 vCPUs (Intel Xeon).", "relaxations with a learned potential, and not DFT (53 atoms): 22 s on one shared H100.", "rev-vdW-DF2 relaxation of a slab, 6 runs (48 to 53 atoms): 55 to 304 s each on 16 vCPUs (AMD EPYC, Intel Xeon).", "rev-vdW-DF2 single point on a slab, with a search for lower electronic states, 4 runs (48 to 53 atoms): 46 to 638 s each on 16 vCPUs (AMD EPYC, Intel Xeon).", "r²SCAN+rVV10 single point on a slab, with a search for lower electronic states, 2 runs (48 to 53 atoms): 94 to 173 s each on 16 vCPUs (AMD EPYC, Intel Xeon).", "optB88-vdW single point on a slab, with a search for lower electronic states, 2 runs (48 to 53 atoms): 42 to 55 s each on 16 vCPUs (AMD EPYC, Intel Xeon).", "RPBE single point on a slab, with a search for lower electronic states, 2 runs (48 to 53 atoms): 27 to 33 s each on 16 vCPUs (AMD EPYC).", "rev-vdW-DF2 force constants of an adsorbate by finite differences in the DFT code (53 atoms): 535 s on 16 vCPUs (AMD EPYC)."]}